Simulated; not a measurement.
{"formula": "BaSrAg2Se2F2", "space_group": "P4mm", "property": "electric field gradients and quadrupole couplings", "method": {"name": "r²SCAN", "program": "dft", "known_error": "In our tests on 74 crystals, 83 quadrupole couplings of various elements lay typically 10% from the measured ones, and within 25% four times in five, though small ones can be far off."}, "notes": ["The gradients are for atoms at rest. Vzz is the tensor's principal value of largest size. A coupling is the size of eQVzz/h, for the isotope's tabulated quadrupole moment Q (Stone, IAEA, INDC(NDS)-0833, 2021). A site's number counts its element's sites in the structure's order.", "The remaining notes are on the crystal's structure and ground state.", "r²SCAN puts Cu's and Ag's filled d levels too high, so such a compound's gap is typically 0.6 to 1.1 eV too narrow, and can close."], "caution": "Some of these results are doubtful; see the notes after them.", "values": {"sites": {"Ag": {"Vzz_1e21_V_per_m2": 1.43, "asymmetry": 0.8}, "Ba": {"Vzz_1e21_V_per_m2": 1.29, "asymmetry": 0.0, "Vzz_axis": "along c", "isotope": "137Ba", "quadrupole_coupling_size_MHz": 7.34, "highest_NQR_line_MHz": 3.67}, "Sr": {"Vzz_1e21_V_per_m2": 3.8, "asymmetry": 0.0, "isotope": "87Sr", "quadrupole_coupling_size_MHz": 28.0, "highest_NQR_line_MHz": 4.67}, "Se1": {"Vzz_1e21_V_per_m2": 5.74, "asymmetry": 0.0}, "Se2": {"Vzz_1e21_V_per_m2": 8.49, "asymmetry": 0.0}, "F": {"Vzz_1e21_V_per_m2": -1.03, "asymmetry": 0.6}}}, "structure": {"cell": {"a": 4.256, "c": 9.424}, "sites": [["Ag", "2c", 0.5, 0, 0], ["Ba", "1a", 0, 0, 0.3513], ["Sr", "1b", 0.5, 0.5, 0.6582], ["Se", "1a", 0, 0, 0.8124], ["Se", "1b", 0.5, 0.5, 0.1905], ["F", "2c", 0.5, 0, 0.5182]], "relaxed_in": "r²SCAN", "starting_structure": "a calculated one from the Open Quantum Materials Database"}, "ground_state": {"method": "r²SCAN", "program": "dft", "energy_above_hull_meV_per_atom": 7, "magnetic_order": "none"}, "notes_on_the_results": {"notes": ["Where the asymmetry is near 1, Vzz's sign and axis say little."]}, "run_times": {"this_property": ["r²SCAN single point with electric field gradients (8 atoms, 216 k-points): 15 s on 4 vCPUs (AMD EPYC)."]}}